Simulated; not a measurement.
{"formula": "NiRh4Si2", "space_group": "R-3m", "property": "relaxed structure and formation energy", "method": {"name": "r²SCAN", "program": "dft", "known_error": "On magnetic metals in our tests, it missed measured formation enthalpies by 0.08 eV per atom and volumes by 2% on average. Its competing phases and elements may have used any of our builds. Put on one zero, their energies agreed within 0.13 meV per atom in nine of ten, but about one magnetic run in fifty ended in another state."}, "notes": ["A learned potential took the relaxation's first steps, and DFT finished it. No distortion of lower symmetry was looked for, except any that an order of spins or orbitals brings, so the crystal may be unstable against one.", "The hull is built from a list of measured and predicted phases of these elements, in the same method. Most of those were relaxed by a learned potential and then loosely by DFT, which in a few left the potential's cell as it was.", "In our tests the cohesive energies of 22 transition metals missed by 0.4 eV per atom on average, and a compound carries its elements' errors in proportion.", "The states at the Fermi level are averaged over about 0.1 eV.", "A label such as Rh1 counts that element's sites, in the structure's order.", "The formation energy is relative to ferromagnetic fcc Ni, fcc Rh and diamond Si.", "Our list of phases has no other structure of this formula, so none was compared.", "r²SCAN can give a metal moments that are too large, or that the real one lacks, and can choose the wrong order."], "caution": "Some of these results are doubtful; see the notes after them.", "values": {"formation_energy_eV_per_atom": -0.629, "energy_above_hull_meV_per_atom": 13, "cohesive_energy_eV_per_atom": 5.74, "band_gap_eV": 0.0, "states_at_fermi_level_per_eV_per_atom": 0.5, "unenhanced_sommerfeld_coefficient_mJ_per_K2_per_mol_of_atoms": 1.18, "density_g_per_cm3": 9.37, "volume_Å3_per_atom": 13.33, "magnetic_order": "ferromagnetic", "kind_of_order_is_decided_in_this_method": false, "net_moment_μB_per_formula_unit": 1.4, "dimensions_of_bonding": 3, "is_polar": false, "nearest_neighbours_Å": {"Rh–Si": 2.4, "Ni–Rh": 2.48}, "neighbours": {"Ni": "8 Rh (6 at 2.48 and 2 at 2.49 Å) and 6 Si at 2.89 Å", "Rh1": "4 Si (1 at 2.40 and 3 at 2.46 Å), 1 Ni at 2.49 Å and 6 Rh (3 at 2.84 and 3 at 2.86 Å)", "Rh2": "3 Ni at 2.48 Å, 4 Si (3 at 2.49 and 1 at 2.54 Å) and 6 Rh at 2.86 Å", "Si": "8 Rh at 2.40 to 2.54 Å and 3 Ni at 2.89 Å"}, "shortest_distances_of_other_pairs_Å": {"Si–Si": 3.94}, "lowest_mixture_of_other_formulas": [{"formula": "Rh2Si", "space_group": "Pnma", "share_of_atoms": 0.857, "formation_energy_eV_per_atom": -0.748, "structure_is_from": "the Materials Project"}, {"formula": "Ni", "share_of_atoms": 0.143}], "energy_above_that_mixture_meV_per_atom": 13}, "structure": {"cell": {"a": 4.043, "c": 19.783}, "sites": [["Ni", "3a", 0, 0, 0], ["Rh", "6c", 0, 0, 0.1257], ["Rh", "6c", 0, 0, 0.3752], ["Si", "6c", 0, 0, 0.247]], "relaxed_in": "r²SCAN", "before_relaxation": {"source": "a calculated one from the Alexandria database", "space_group": "R-3m", "cell": {"a": 4.076, "c": 19.962}, "sites": [["Ni", "3a", 0, 0, 0], ["Rh", "6c", 0, 0, 0.1263], ["Rh", "6c", 0, 0, 0.3772], ["Si", "6c", 0, 0, 0.2483]]}}, "notes_on_the_results": {"notes": ["The relaxed crystal is itself among the listed phases, one from Alexandria.", "The magnetic order is undecided, since the lowest states are too close to rank with confidence."]}, "run_times": {"relaxation_and_ground_state": ["The learned potential PET-OMat, first guess at the structure, which DFT may not use (7 atoms): 18 s on 4 vCPUs (Intel Xeon).", "r²SCAN single point, 7 runs: from 9 s (7 atoms, 108 k-points, spin-polarised) to 36 s (7 atoms, 864 k-points, spin-polarised) on 4 vCPUs (Intel Xeon), summing to 2.5 min.", "r²SCAN single point, 9 runs (spin-polarised): from 8 s (14 atoms, 196 k-points, light settings) to 2.3 min (28 atoms, 400 k-points) on 16 vCPUs, summing to 7.9 min.", "r²SCAN relaxation, 2 runs (spin-polarised): 22 s (7 atoms, 500 k-points, 8 steps) and 1.8 min (28 atoms, 108 k-points, 5 steps) on 16 vCPUs (Intel Xeon).", "r²SCAN single point with band energies (7 atoms, 1,600 k-points, bands at 213 k-points, spin-polarised): 10 s on 16 vCPUs (AMD EPYC).", "Together these used 2.9 vCPU-hours."]}}